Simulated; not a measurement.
{"formula": "Ru2Sb2O7", "space_group": "Fd-3m", "property": "Mössbauer parameters", "of": {"nucleus": "121Sb"}, "method": {"name": "r²SCAN", "program": "dft", "known_error": "In our tests its isomer shifts missed 16 measured ones by 0.5 mm/s on average, and its quadrupole couplings missed 83 measured ones of various elements, three of them Sb's, by 10% in the median."}, "notes": ["The parameters are for atoms at rest. Velocities are for the γ ray of 37.13 keV. The coupling is eQVzz, for the ground level's tabulated quadrupole moment Q of −543 mb (Stone, IAEA, INDC(NDS)-0833, 2021).", "The isomer shift is against InSb, from the density at the nucleus by a straight line that is fitted to the measured shifts of 16 sites. In our tests that line put InSb itself at +0.47 mm/s, and not at zero. How well it ranks similar crystals hasn't been tested.", "Spin–orbit coupling is left out, which can move the gradients at and beside Sb. In our tests it moved some heavy elements' by next to nothing, and Bi's in Bi₂Se₃ by over half."], "caution": "The crystal's structure or ground state is in some doubt; see the notes after the results.", "values": {"sites": {"Sb": {"isomer_shift_mm_per_s": -7.36, "quadrupole_coupling_mm_per_s": -2.82, "Vzz_1e21_V_per_m2": 6.42, "asymmetry": 0, "Vzz_axis": "along ⟨111⟩ (towards a neighbouring O)"}}}, "structure": {"origin_choice": 2, "cell": {"a": 10.075}, "sites": [["Ru", "16c", 0, 0, 0], ["Sb", "16d", 0.5, 0.5, 0.5], ["O", "8b", 0.375, 0.375, 0.375], ["O", "48f", 0.3368, 0.125, 0.125]], "relaxed_in": "r²SCAN", "starting_structure": "a guess, made by putting other elements into another crystal's structure, and relaxing or resizing it with learned potentials"}, "ground_state": {"method": "r²SCAN", "program": "dft", "energy_above_hull_meV_per_atom": 147, "magnetic_order": "none"}, "notes_on_the_results": {"notes": ["By Löwdin's projections, Sb's valence shell holds 1.75 s and 1.76 p electrons, of which the p orbital along the axis of Vzz holds 0.53 electrons, and the two across it 0.61 each on average. These counts move charge from anions to cations, so they compare only between sites with like neighbours, and to about 0.03 electron. In our tests an imbalance of under 0.2 electron followed the gradient poorly. In a few test crystals an s electron was worth about −19 mm/s of shift, and a p electron +1.", "The remaining notes are on the crystal's structure and ground state.", "In r²SCAN, a gap as narrow as this crystal's is often half the real one, or less."]}, "run_times": {"this_property": ["r²SCAN single point with electric field gradients (22 atoms, 6×6×6 k-mesh): 11 s on 4 vCPUs (AMD EPYC).", "r²SCAN single point (22 atoms, 6×6×6 k-mesh): 15 s on 4 vCPUs (AMD EPYC).", "Together these used 1.7 vCPU-minutes."]}}